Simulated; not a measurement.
{"material": "amorphous Ti₅₆Al₄₄ oxide", "nominal_atomic_percent": {"Al": 15.83, "O": 64.03, "Ti": 20.14}, "how_its_cells_were_made": "The learned potential PET-MAD-S 1.6 cooled 6 melts of about 101 atoms (starting temperature 3100 to 3600 K) at 67 to 78 K/ps, with its pressure corrected to DFT's, to 45% of their starting temperature, and then to 300 K in a few ps. VASP, in r²SCAN+rVV10 without spin, then relaxed each glass's atoms and volume at 0 K. Springs kept the hot anions from pairing. So fast a quench leaves more disorder than a real glass has, and the composition may really crystallise or unmix.", "cell": "Number 2 of 6. One cell's values scatter about the glass's.", "atoms_in_the_cell": {"Al": 16, "O": 64, "Ti": 20}, "structure": {"method": "A learned potential's quench, last relaxed in r²SCAN+rVV10 by our DFT code.", "cubic_cell_side_angstrom": 10.292, "positions_angstrom": {"Al": [[8.12, 7.39, 3.85], [0.11, 1.68, 6.46], [9.15, 10.0, 3.13], [9.47, 9.4, 6.21], [2.4, 0.06, 6.88], [0.05, 2.65, 3.31], [5.46, 8.73, 7.06], [3.44, 5.13, 0.58], [1.2, 1.23, 1.21], [0.32, 7.2, 4.52], [4.62, 10.22, 4.22], [7.95, 5.32, 0.54], [6.87, 9.67, 1.64], [2.04, 3.76, 5.03], [3.72, 9.4, 9.19], [0.7, 5.8, 9.72]], "O": [[0.19, 0.88, 2.96], [9.69, 5.28, 0.78], [4.14, 10.09, 7.44], [3.56, 4.18, 9.39], [3.6, 2.98, 4.67], [4.37, 6.82, 3.22], [3.12, 0.37, 5.21], [9.1, 7.85, 5.36], [7.53, 9.89, 10.27], [1.5, 1.49, 7.64], [8.85, 0.75, 6.88], [6.53, 5.82, 1.42], [8.74, 3.14, 3.92], [6.18, 3.89, 3.74], [8.49, 10.25, 4.75], [8.01, 8.68, 2.67], [8.23, 4.5, 9.2], [2.54, 1.84, 0.1], [4.18, 4.42, 1.97], [9.43, 6.36, 3.28], [1.16, 4.1, 3.35], [0.54, 7.48, 0.06], [5.81, 9.5, 5.4], [1.63, 7.56, 5.82], [2.11, 9.26, 8.39], [6.69, 6.49, 4.3], [5.91, 1.38, 4.27], [8.97, 1.74, 9.35], [3.97, 2.44, 7.65], [1.91, 3.99, 6.92], [5.42, 2.13, 1.61], [4.13, 6.74, 0.55], [6.3, 2.13, 6.54], [5.21, 4.56, 6.37], [1.78, 5.37, 0.86], [7.83, 0.83, 2.3], [6.68, 10.17, 7.65], [0.7, 3.85, 9.3], [4.98, 8.21, 8.77], [0.89, 2.32, 4.96], [0.13, 2.68, 1.4], [1.67, 6.72, 3.33], [2.84, 5.42, 5.25], [9.51, 3.2, 6.74], [0.35, 10.25, 0.34], [0.15, 5.43, 5.47], [4.54, 7.38, 6.05], [2.09, 6.19, 8.51], [4.77, 0.5, 9.79], [5.78, 5.59, 8.81], [6.87, 7.45, 7.13], [6.05, 2.76, 9.05], [3.19, 9.27, 0.64], [3.22, 8.92, 3.61], [7.72, 6.91, 9.79], [10.0, 6.11, 8.07], [9.5, 9.04, 8.13], [5.85, 8.3, 1.13], [7.84, 3.52, 1.23], [5.1, 10.02, 2.45], [2.55, 0.91, 2.44], [0.78, 10.17, 5.91], [7.74, 5.2, 6.46], [0.39, 8.91, 3.63]], "Ti": [[7.02, 2.48, 2.48], [4.12, 8.28, 1.88], [5.06, 4.04, 8.27], [4.01, 1.09, 1.13], [2.18, 3.0, 8.54], [5.44, 5.35, 2.76], [5.81, 7.09, 9.96], [5.25, 3.01, 5.12], [5.34, 1.33, 8.17], [0.68, 5.56, 2.34], [6.1, 6.22, 6.01], [1.7, 10.22, 3.95], [0.61, 8.95, 9.46], [3.16, 7.08, 4.71], [9.02, 4.25, 5.49], [9.41, 3.22, 10.2], [8.3, 0.12, 8.79], [7.06, 0.62, 5.74], [1.48, 5.9, 6.91], [8.21, 6.03, 8.15]]}}, "density": {"method": "The volume that VASP's r²SCAN+rVV10 gave after the learned potential's quench.", "known_error": "It was 4% from the measured density (root mean square) in 45 oxide glasses and dense films.", "g_per_cm3": 3.68}, "thermal_conductivity": {"method": "Calculated by the harmonic theory of Allen and Feldman, in r²SCAN+rVV10 without spin, by our plane-wave PAW DFT code. That relaxed the cell's atoms again at its volume, to 0.003 eV/Å, and found its force constants by perturbation theory, at 500 eV and Γ. They were interpolated to 4×4×4 wavevectors, with the long-ranged forces of the Born charges. A mode's diffusivity sums its couplings to the others by the heat flux, and we gave that sum's delta function a Gaussian's standard deviation of 1.4 meV, which is four spacings of the lower half of the modes. The modes have Bose–Einstein statistics, and the structure is frozen at every temperature. Anharmonicity, the long free paths of sound waves, any electrons' heat and a film's interfaces are left out.", "known_error": "It usually reads low, and it failed its check on films. For about 55 bulk oxide glasses at room temperature, it gave a median 0.8 of the measured value, and 0.65 to 1.1 for eight in ten. About a quarter of those were measured as diffusivities, which we multiplied by our own heat capacities. For 19 oxide and nitride films the median was 0.8 too, but that range was 0.5 to 1.6, and it predicted the changes between one laboratory's films no better than assuming none. In–Zn and In–Ga–Zn oxides read 0.45 to 0.75, and no oxide of Hf or Zr could be checked. Other temperatures are nearly unchecked, and the cold values can be much lower still, as Si₃N₄'s was at 100 K.", "at_300_k_w_per_m_k": 1.33, "along_x_y_and_z_at_300_k_w_per_m_k": [1.29, 1.33, 1.37], "by_temperature_w_per_m_k": {"100 K": 0.542, "150 K": 0.832, "200 K": 1.05, "250 K": 1.21, "300 K": 1.33, "400 K": 1.48, "500 K": 1.56, "600 K": 1.62}}, "dielectric_response": {"method": "Perturbation theory in r²SCAN+rVV10 by our DFT code, on a shifted 2×2×2 mesh, with the ions' part from the harmonic modes at Γ. One soft mode can dominate that part in a cell.", "known_error": "These weren't themselves checked against measurements. In 356 oxide cells both constants were a median 2% above those of a method in VASP, whose static constant erred by about 25% against measured oxides. That one was 1.6 to 1.8 times too high for five of nine films with much La or Zr, and only 0.4 to 0.6 of the four highest measured constants, those of Nb₂O₅, SrTa₂O₆, LaLuO₃ and a bismuth borate.", "electronic_dielectric_constant": 4.33, "static_dielectric_constant": 19.6, "mean_born_charges_e": {"Al": 3.18, "O": -2.26, "Ti": 4.69}}, "run_times": ["r²SCAN+rVV10 relaxation, perturbation theory with a field and Allen–Feldman sums in our DFT code (100 atoms): 470 s on 16 vCPUs (AMD EPYC)."]}